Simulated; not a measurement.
{"title": "H* + H* → H₂(g), at neighbouring atoms of two dimers in one row (Si–H and Si–H) on H-covered Si(001)-2×1, with one P atom in the nearest like top site that isn't bonded to the site", "sort": "recombinative desorption", "process": "epitaxy on Si from the vapour, or its doping, pretreatment or contamination", "equation": "H* + H* → H₂(g)", "surface": "H-covered Si(001)-2×1, with one P atom in the nearest like top site that isn't bonded to the site: rows of dimers, eight to a cell. Each dangling bond bears H, except on P. The site is neighbouring atoms of two dimers in one row (Si and Si), which each bear H. In the equation, * marks a group on the surface.", "series": [{"series": "recombinative desorption, as a guest atom changes (reaction: H* + H* → H₂(g); crystal: Si; face: (001)-2×1; cover of the other sites: H; at neighbouring atoms of two dimers in one row (Si–H and Si–H))", "what_changes": "a guest atom", "here": "with one P atom in the nearest like top site that isn't bonded to the site"}, {"series": "recombinative desorption, as the site changes (reaction: H* + H* → H₂(g); crystal: Si; face: (001)-2×1; cover of the other sites: H; a guest atom: with one P atom in the nearest like top site that isn't bonded to the site)", "what_changes": "the site", "here": "at neighbouring atoms of two dimers in one row (Si–H and Si–H)"}, {"series": "recombinative desorption, as the cover of the other sites changes (reaction: H* + H* → H₂(g); crystal: Si; face: (001)-2×1; a guest atom: with one P atom in the nearest like top site that isn't bonded to the site; at neighbouring atoms of two dimers in one row (Si–H and Si–H))", "what_changes": "the cover of the other sites", "here": "H"}, {"series": "recombinative desorption, as the reaction changes (crystal: Si; face: (001)-2×1; cover of the other sites: H; site: neighbouring atoms of two dimers in one row; a guest atom: with one P atom in the nearest like top site that isn't bonded to the site)", "what_changes": "the reaction", "here": "H* + H* → H₂(g), at neighbouring atoms of two dimers in one row (Si–H and Si–H)"}], "method": {"slab": "The slab has 7 atomic layers, and was built at the bulk's r²SCAN+rVV10 lattice constants. Its lowest two layers are held, as is the underside's ending of H. The top's reconstruction and cover were chosen, and weren't tested against others. For this record DFT relaxed all but the 64 held atoms of the slab's 159 (Si₁₁₁PH₄₇), in a periodic cell of 15.37 by 15.37 Å at 90° (2.36 nm²) that is 25 Å high.", "dft": "Plane-wave PAW DFT in our DFT code, with a cutoff of 510 eV (around which the plane waves fade out), the single k-point (0.25, 0.25), Gaussian smearing of 0.02 eV and a dipole correction. Each gas is one molecule in a box, at the same cutoff. Structures were converged on r²SCAN+rVV10's own forces, to 0.03 eV/Å unless a doubt says otherwise, by our optimiser, in which a learned potential only chooses the next point. Each energy is then a single point with a search for lower electronic states, magnetic ones included. The values in HSE06-D3(BJ), rev-vdW-DF2, RPBE and ωB97M-V are such single points on r²SCAN+rVV10's structures, and not those methods' own minima or saddles. RPBE has no dispersion term, so can put a state that dispersion binds, as it does a large adsorbed molecule, far too high.", "search": "Paths were searched with the potential PET-MAD (PET-MAD-S 1.6, learned from r²SCAN without spin), with D3(BJ) added. From 1 choice of reacting atoms it relaxed 95 poses with the bonds half made, tried to climb from 1 of them to saddles, and drove the bonds from 10 other starts, and found 11 paths, repeats included. One of the lowest paths was then tried in DFT. Each saddle has a negative curvature in DFT, and was followed down on both sides. A lower path, or another reaction altogether, may exist.", "zero_point_terms": "They are harmonic, from the vibrations of 11 atoms at and around the reacting bonds, with all the others held. Each is for r²SCAN+rVV10's own states, and needn't suit a method whose value is between others."}, "known_errors": ["This sort of step missed our check against measurements. Against 6 measured barriers to the desorption of H₂ from Si, Ge and diamond, and of HCl and HBr from Ge, with zero-point terms added and the lowest of our mechanisms for each, r²SCAN+rVV10 was off by 0.33 eV on average (15% of their mean size), and too high in 4. On the same structures the error was 0.34 eV (15%) in HSE06-D3(BJ), 0.43 eV (19%) in rev-vdW-DF2, 0.49 eV (21%) in RPBE. Of 8 differences over 0.3 eV between those cases, r²SCAN+rVV10 had the right sign in 8, and was off by 0.63 eV (39%) on average. Most of the references rest on desorption peaks with an assumed prefactor, and are uncertain by about 15%. The largest misses, on diamond, are each for one mechanism. ", "In 94 random steps of this kind, a second search with two to four times the tries found a path more than 0.1 eV lower, or one with no barrier, in 6, where barriers averaged 1.0 eV. Six slower ones hadn't ended, and neither search can find a mechanism that wasn't among its routes.", "On our structures, mostly of non-metals, VASP's single points repeated 133 of r²SCAN+rVV10's barriers to 0.008 eV on average (1% of their mean size), and 159 reaction energies to 0.012 eV (1%). A finer k-mesh moved such values by under 0.01 eV on average (under 1%), and by 0.17 eV at most.", "Energies are electronic ones, extrapolated to no smearing, with no zero-point, thermal or entropy terms and no spin–orbit coupling. They hold for this slab and coverage, and the slab's size wasn't varied for this case."], "reacting_bonds": {"site_and_mechanism": "the two groups join and leave", "bonds_to_form": ["H158–H159"], "bonds_to_break": ["Si11–H158", "Si15–H159"]}, "outcome": "One saddle was found on the path.", "values": [{"quantity": "barrier", "definition": "The energy of the saddle less that of the surface before the step.", "eV": {"r²SCAN+rVV10": 2.34, "HSE06-D3(BJ)": 2.32, "rev-vdW-DF2": 2.09, "RPBE": 2.14, "ωB97M-V": 2.85}, "agreement": "The slab's 4 methods with dispersion span 0.76 eV, or 32% of r²SCAN+rVV10's value.", "zero_point_term_to_add_eV": {"r²SCAN+rVV10": -0.1}}, {"quantity": "reverse barrier", "definition": "The energy of the saddle less that of the path's end.", "eV": {"r²SCAN+rVV10": 0.08, "HSE06-D3(BJ)": 0.07, "rev-vdW-DF2": -0.07, "RPBE": 0.03, "ωB97M-V": 0.2}, "agreement": "The slab's 4 methods with dispersion disagree on the sign, and span 0.27 eV.", "zero_point_term_to_add_eV": {"r²SCAN+rVV10": 0.02}}, {"quantity": "largest rise", "definition": "Each method's own largest rise from one state to a later one, between the reactants and the products, among the states that it calculated. In r²SCAN+rVV10 it's from the surface before the step to the saddle.", "eV": {"r²SCAN+rVV10": 2.34, "HSE06-D3(BJ)": 2.32, "rev-vdW-DF2": 2.24, "RPBE": 2.14, "ωB97M-V": 2.85}, "agreement": "The slab's 4 methods with dispersion span 0.61 eV, or 26% of r²SCAN+rVV10's value.", "zero_point_term_to_add_eV": {"r²SCAN+rVV10": -0.1}}, {"quantity": "reaction energy", "definition": "The energy of the products apart less that of the surface before the step. It's negative where the step releases energy. The surface after is the lowest of 2 relaxed forms.", "eV": {"r²SCAN+rVV10": 2.3, "HSE06-D3(BJ)": 2.32, "rev-vdW-DF2": 2.24, "RPBE": 2.09, "ωB97M-V": 2.7}, "agreement": "The slab's 4 methods with dispersion agree on the sign, and span 0.46 eV, or 20% of r²SCAN+rVV10's value. RPBE, without dispersion, has the same sign as r²SCAN+rVV10.", "zero_point_term_to_add_eV": {"r²SCAN+rVV10": -0.16}}, {"quantity": "reaction energy before anything leaves", "definition": "The energy of the path's end less that of the surface before the step.", "eV": {"r²SCAN+rVV10": 2.26, "HSE06-D3(BJ)": 2.25, "rev-vdW-DF2": 2.16, "RPBE": 2.1, "ωB97M-V": 2.65}, "agreement": "The slab's 4 methods with dispersion agree on the sign, and span 0.49 eV, or 22% of r²SCAN+rVV10's value. RPBE, without dispersion, has the same sign as r²SCAN+rVV10.", "zero_point_term_to_add_eV": {"r²SCAN+rVV10": -0.11}}, {"quantity": "desorption energy of what leaves", "definition": "The energy of the products apart less that of the path's end. It includes the surface's relaxation afterwards, and no barrier to it was searched for.", "eV": {"r²SCAN+rVV10": 0.04, "HSE06-D3(BJ)": 0.08, "rev-vdW-DF2": 0.08, "RPBE": -0.02, "ωB97M-V": 0.06}, "agreement": "The slab's 4 methods with dispersion agree on the sign, and span 0.04 eV.", "zero_point_term_to_add_eV": {"r²SCAN+rVV10": -0.04}}], "rate_constants": {"about": "log₁₀ of rates in s⁻¹ over one saddle at one site, by harmonic transition-state theory. Each takes its method's energies, and r²SCAN+rVV10's quantum vibrations of the atoms that the zero-point terms cover, with those under 50 cm⁻¹ raised to that. The spread is that of the methods with dispersion. It isn't the whole error, since tunnelling, other paths, anharmonic motion and the other atoms' entropy are left out. None is given where a barrier is too low for the theory, or from a molecule that the method binds by under 3kT. They haven't been checked against measurements, and aren't rates of growth or etching.", "tables": [{"of": "From the surface before the step over the saddle.", "rates": [{"celsius": 400, "log10_per_second": {"r²SCAN+rVV10": -3.2, "HSE06-D3(BJ)": -3.0, "rev-vdW-DF2": -1.3, "RPBE": -1.7, "ωB97M-V": -7.0}, "spread_in_decades": 5.7}, {"celsius": 600, "log10_per_second": {"r²SCAN+rVV10": 0.8, "HSE06-D3(BJ)": 0.9, "rev-vdW-DF2": 2.2, "RPBE": 1.9, "ωB97M-V": -2.2}, "spread_in_decades": 4.4}, {"celsius": 800, "log10_per_second": {"r²SCAN+rVV10": 3.3, "HSE06-D3(BJ)": 3.4, "rev-vdW-DF2": 4.4, "RPBE": 4.2, "ωB97M-V": 0.9}, "spread_in_decades": 3.5}, {"celsius": 1000, "log10_per_second": {"r²SCAN+rVV10": 5.0, "HSE06-D3(BJ)": 5.1, "rev-vdW-DF2": 6.0, "RPBE": 5.8, "ωB97M-V": 3.0}, "spread_in_decades": 3.0}]}]}, "states": {"about": "All of these are r²SCAN+rVV10's, unless a key names another method. An atom's number is its place in the cell, and a bonded neighbour is any atom within about 1.3 times the sum of the covalent radii, which at a saddle can be a mere contact. Energies count from the surface before the step, with any arriving gas far away. An imaginary wavenumber is from DFT's curvature along a direction that the optimiser's model gave, so its size is a lower limit. Stiff vibrations are the harmonic ones above 1300 cm⁻¹, of the atoms around the reacting bonds alone. Bader's charges are left out where their basins were doubtful, and on a slab with covalent bonds between like atoms, where their signs can mislead. Löwdin's are on another scale, and are too positive by the electrons that their orbitals miss, as their mean shows. Atoms' moments are Hirshfeld's. A slab's gap and edges are those of the whole thin slab at its k-points, surface states and underside included, so they aren't the material's own. Those points omit Γ, so they can overstate even the slab's gap, and serve only to compare states. Where a molecule has no bound empty level, its LUMO is a state of its box. The dipole is the whole cell's, and is positive where its positive end is on top.", "in_order": [{"state": "the surface before the step", "is": "a minimum", "energy_eV": 0.0, "lengths_Å": {"H158–H159": 3.9, "Si11–H158": 1.49, "Si15–H159": 1.49}, "stiff_vibrations_per_cm": [2155, 2156, 2160, 2163], "bonded_neighbours_Å": {"Si11": "H158 1.49, Si27 2.37, Si23 2.38, Si12 2.41", "Si15": "H159 1.49, Si31 2.37, Si27 2.37, Si16 2.41", "H158": "Si11 1.49", "H159": "Si15 1.49"}, "loewdin_charges_e": {"Si11": 0.14, "Si15": 0.15, "H158": -0.04, "H159": -0.04, "mean of all atoms": 0.04}, "gap_eV": {"r²SCAN+rVV10": 1.94, "HSE06-D3(BJ)": 2.4}, "band_edges_from_the_vacuum_eV": {"r²SCAN+rVV10": {"highest_filled": -5.41, "lowest_empty": -3.47}, "HSE06-D3(BJ)": {"highest_filled": -5.66, "lowest_empty": -3.26}}, "dipole_e_Å": 0.13}, {"state": "the path's start", "is": "a minimum", "energy_eV": 0.0, "lengths_Å": {"H158–H159": 3.89, "Si11–H158": 1.49, "Si15–H159": 1.49}}, {"state": "the saddle", "is": "a saddle", "energy_eV": 2.34, "lengths_Å": {"H158–H159": 0.81, "Si11–H158": 2.24, "Si15–H159": 2.28}, "angles_deg": {"Si11–H158–H159": 132, "Si15–H159–H158": 131}, "imaginary_wavenumber_per_cm": 361, "stiff_vibrations_per_cm": [2157, 2160, 3032], "bonded_neighbours_Å": {"Si11": "Si27 2.34, Si23 2.39, Si12 2.40", "Si15": "Si27 2.34, Si31 2.38, Si16 2.41", "H158": "H159 0.81", "H159": "H158 0.81"}, "loewdin_charges_e": {"Si11": 0.02, "Si15": 0.02, "H158": 0.01, "H159": 0.02, "mean of all atoms": 0.04}, "moments_muB": {"cell": 0.0, "Si15": 0.27, "Si11": -0.27}, "gap_eV": {"r²SCAN+rVV10": 1.21, "HSE06-D3(BJ)": 1.56}, "dipole_e_Å": 0.11}, {"state": "the path's end", "is": "a minimum", "energy_eV": 2.26, "lengths_Å": {"H158–H159": 0.75, "Si11–H158": 3.08, "Si15–H159": 3.07}, "stiff_vibrations_per_cm": [2157, 2160, 4320], "bonded_neighbours_Å": {"Si11": "Si27 2.35, Si23 2.36, Si12 2.40", "Si15": "Si27 2.35, Si31 2.35, Si16 2.40", "H158": "H159 0.75", "H159": "H158 0.75"}, "loewdin_charges_e": {"Si11": 0.02, "Si15": 0.02, "H158": 0.03, "H159": 0.03, "mean of all atoms": 0.04}, "moments_muB": {"cell": 0.0, "Si15": 0.54, "Si11": -0.54}, "gap_eV": {"r²SCAN+rVV10": 1.22, "HSE06-D3(BJ)": 1.54}, "dipole_e_Å": 0.12}, {"state": "the surface after the step", "is": "a minimum", "stiff_vibrations_per_cm": [2158, 2160], "bonded_neighbours_Å": {"Si11": "Si27 2.35, Si23 2.36, Si12 2.40", "Si15": "Si31 2.35, Si27 2.35, Si16 2.40"}, "loewdin_charges_e": {"Si11": 0.02, "Si15": 0.03, "mean of all atoms": 0.04}, "moments_muB": {"cell": 0.0, "Si15": 0.58, "Si11": -0.58}, "gap_eV": {"r²SCAN+rVV10": 1.21, "HSE06-D3(BJ)": 1.54}, "band_edges_from_the_vacuum_eV": {"r²SCAN+rVV10": {"highest_filled": -5.17, "lowest_empty": -3.96}, "HSE06-D3(BJ)": {"highest_filled": -5.35, "lowest_empty": -3.81}}, "dipole_e_Å": 0.11}, {"state": "the leaving gas", "is": "a molecule of H₂", "lengths_Å": {"H158–H159": 0.74}, "stiff_vibrations_per_cm": [4431], "bonded_neighbours_Å": {"H158": "H159 0.74", "H159": "H158 0.74"}, "loewdin_charges_e": {"H158": 0.04, "H159": 0.04, "mean of all atoms": 0.04}, "homo_lumo_gap_eV": {"r²SCAN+rVV10": 10.91, "HSE06-D3(BJ)": 11.49}}]}, "structures": {"about": "Positions in Å of the reacting groups and the atoms that hold them, with the vacuum along +z. The slab is periodic in its plane, so two bonded atoms may be printed a cell apart. The minima and saddles are r²SCAN+rVV10's.", "the path's start": "Si11 8.39 7.63 14.98; Si12 10.80 7.68 14.99; Si15 8.40 11.53 14.99; Si16 10.81 11.53 14.99; Si23 7.84 5.68 13.75; Si27 7.79 9.59 13.77; Si31 7.79 13.47 13.77; H158 7.85 7.64 16.37; H159 7.87 11.53 16.38", "the saddle": "Si11 8.40 7.69 14.93; Si12 10.81 7.69 14.97; Si15 8.41 11.47 14.94; Si16 10.81 11.52 14.98; Si23 7.83 5.69 13.77; Si27 7.77 9.58 13.71; Si31 7.78 13.46 13.80; H158 8.15 9.15 16.61; H159 8.16 9.96 16.62", "the path's end": "Si11 8.41 7.62 14.92; Si12 10.80 7.68 14.99; Si15 8.41 11.54 14.93; Si16 10.81 11.54 14.99; Si23 7.83 5.67 13.73; Si27 7.76 9.58 13.80; Si31 7.79 13.49 13.76; H158 8.32 9.20 17.56; H159 8.32 9.95 17.55"}, "run_times": ["relaxations with the learned potential PET-MAD and D3(BJ) (159 atoms): 30 s on 8 vCPUs (AMD EPYC).", "search for the step's paths with the learned potential PET-MAD and D3(BJ) (159 atoms): 843 s on 16 vCPUs (AMD EPYC).", "r²SCAN+rVV10 relaxation in our DFT code, with the learned potential PET-MAD choosing the steps, 4 runs (157 to 159 atoms): 43 to 132 s each on 16 vCPUs (AMD EPYC).", "r²SCAN+rVV10 single point in our DFT code, with a search for lower electronic states, 8 runs (157 to 159 atoms): 83 to 376 s each on 16 vCPUs (AMD EPYC).", "r²SCAN+rVV10 search for saddles and their ends in our DFT code, with the learned potential PET-MAD choosing the steps (159 atoms): 876 s on 16 vCPUs (AMD EPYC).", "r²SCAN+rVV10 relaxation of a molecule in our DFT code, with the learned potential PET-MAD choosing the steps (2 atoms): 10 s on 8 vCPUs (AMD EPYC).", "r²SCAN+rVV10 single point of a molecule in our DFT code, with a search for lower electronic states (2 atoms): 19 s on 8 vCPUs (AMD EPYC).", "rev-vdW-DF2 single point of a molecule in our DFT code, with a search for lower electronic states (2 atoms): 12 s on 8 vCPUs (AMD EPYC).", "RPBE single point of a molecule in our DFT code, with a search for lower electronic states (2 atoms): 7 s on 8 vCPUs (AMD EPYC).", "HSE06-D3(BJ) single point of a molecule in our DFT code, with a search for lower electronic states (2 atoms): 13 s on 8 vCPUs (AMD EPYC).", "ωB97M-V single point of a molecule in our DFT code, with a search for lower electronic states (2 atoms): 31 s on 8 vCPUs (AMD EPYC).", "rev-vdW-DF2 single point in our DFT code, with a search for lower electronic states (159 atoms): 67 s on 16 vCPUs (AMD EPYC).", "RPBE single point in our DFT code, with a search for lower electronic states (159 atoms): 73 s on 16 vCPUs (Intel Xeon).", "HSE06-D3(BJ) single point in our DFT code, with a search for lower electronic states (159 atoms): 19 s on one H200.", "ωB97M-V single point in our DFT code, with a search for lower electronic states (159 atoms): 71 s on one H200.", "rev-vdW-DF2 single points on 3 structures in our DFT code, with a search for lower electronic states (159 atoms): 332 s on 16 vCPUs (AMD EPYC).", "RPBE single points on 3 structures in our DFT code, with a search for lower electronic states (159 atoms): 990 s on 16 vCPUs (Intel Xeon).", "HSE06-D3(BJ) single points on 3 structures in our DFT code, with a search for lower electronic states (159 atoms): 61 s on one H200.", "ωB97M-V single points on 3 structures in our DFT code, with a search for lower electronic states (159 atoms): 341 s on one H200.", "r²SCAN+rVV10 force constants by finite differences in our DFT code, 4 runs (157 to 159 atoms): 686 to 4,154 s each on 16 vCPUs (AMD EPYC, Intel Xeon).", "r²SCAN+rVV10 force constants by finite differences in our DFT code (2 atoms): 18 s on 8 vCPUs (AMD EPYC)."]}